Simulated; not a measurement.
{"formula": "TaNiGa", "space_group": "F-43m", "property": "lattice thermal conductivity", "of": {"temperature_K": 300}, "method": {"name": "the phonons' Boltzmann equation with three-phonon, four-phonon and isotope scattering, and wave-like tunnelling between branches, on forces from r²SCAN", "program": "The DFT code, phono3py 4.13 and FourPhonon 1.3, with our own scripts for the force constants", "known_error": "In our test of r²SCAN near 300 K on 44 crystals that are bonded in three dimensions, it lay typically 13% above single crystals' measured values and 50% above polycrystals', and one in ten was off by a factor of 2."}, "notes": ["The conductivity is a mean over directions, for the perfect lattice as it is at 0 K, whether or not that survives to this temperature.", "The force constants were fitted to the forces in 78 randomly displaced supercells, with Born charges found by perturbation theory with r²SCAN.", "The strongest bonds set the cubic forces' share, which says little of a loosely held atom.", "The carriers' medians are weighted by the heat that each mode carries, and that of the free path needn't be the product of the other two. These medians follow whichever modes still carry the heat, so more scattering can raise them.", "Branches are counted from the lowest at each wavevector.", "The phonons' mesh has 4,913 wavevectors, and a listed mode's share of the heat is that of all its equivalent wavevectors together. The modes nearest Γ also stand for the longer waves that the mesh misses, so their shares, and those of the lowest frequencies, depend on the mesh.", "The grains' walls are taken to scatter every phonon.", "The crystal is taken as perfectly ordered, and any mixing of its elements on one kind of site, as in a solid solution, would usually lower the conductivity, and greatly if their masses differ widely.", "Wavevectors q are in the reciprocal axes of the conventional cell.", "The values leave out spin–orbit coupling.", "The remaining notes are on the crystal's structure and ground state.", "In an intermetallic compound, boride, carbide or silicide of a transition metal, the gap in r²SCAN can be too wide as well as too narrow.", "With spin–orbit coupling a gap in r²SCAN is usually too narrow, so it needn't be nearer the real one than the gap without."], "values": {"conductivity_W_per_m_K": 27, "isotopically_pure_conductivity_W_per_m_K": 28, "conductivity_in_100_nm_grains_W_per_m_K": 11, "frequency_below_which_heat_is_carried_in_100_nm_grains_cm-1": {"50%": 97, "90%": 186}, "percent_of_heat_by_the_lowest_three_branches_in_100_nm_grains": 89, "lattice_thermal_diffusivity_mm2_per_s": 11, "isochoric_heat_capacity_MJ_per_m3_K": 2.48, "heat_carriers": {"median_free_path_nm": 160, "median_speed_km_per_s": 2.9, "median_lifetime_ps": 51, "percent_of_heat_capacity_that_carries_half_the_heat": 0.82}, "frequency_below_which_heat_is_carried_cm-1": {"50%": 58, "90%": 121}, "percent_of_heat_by_frequency_cm-1": {"0 to 40": 35, "40 to 60": 19, "60 to 80": 10, "80 to 100": 12, "100 to 120": 14, "120 to 140": 5, "140 to 160": 1, "over 160": 5}, "percent_of_heat_by_branch": {"1": 22, "2": 27, "3": 45, "4": 1, "5": 1, "6": 3, "7 to 9": 0}, "modes_that_carry_the_most_heat": [{"branch": 3, "at": "q = (1/17, 1/17, 1/17)", "equivalent_wavevectors": 8, "frequency_cm-1": 32, "speed_km_per_s": 5.4, "lifetime_ps": 710, "percent_of_heat": 19.7}, {"branch": 2, "at": "q = (3/17, 1/17, 1/17)", "equivalent_wavevectors": 24, "frequency_cm-1": 34, "speed_km_per_s": 2.9, "lifetime_ps": 180, "percent_of_heat": 3.3}, {"branch": 3, "at": "q = (3/17, 1/17, 1/17)", "equivalent_wavevectors": 24, "frequency_cm-1": 60, "speed_km_per_s": 5.0, "lifetime_ps": 60, "percent_of_heat": 3.1}, {"branch": 3, "at": "q = (2/17, 2/17, 0)", "equivalent_wavevectors": 12, "frequency_cm-1": 52, "speed_km_per_s": 5.2, "lifetime_ps": 99, "percent_of_heat": 3.0}, {"branch": 3, "at": "q = (2/17, 0, 0)", "equivalent_wavevectors": 6, "frequency_cm-1": 36, "speed_km_per_s": 5.1, "lifetime_ps": 130, "percent_of_heat": 2.4}, {"branch": 1, "at": "q = (3/17, 1/17, 1/17)", "equivalent_wavevectors": 24, "frequency_cm-1": 34, "speed_km_per_s": 2.9, "lifetime_ps": 120, "percent_of_heat": 2.2}, {"branch": 3, "at": "q = (5/17, 3/17, 1/17)", "equivalent_wavevectors": 48, "frequency_cm-1": 102, "speed_km_per_s": 4.3, "lifetime_ps": 28, "percent_of_heat": 1.9}, {"branch": 2, "at": "q = (4/17, 2/17, 0)", "equivalent_wavevectors": 24, "frequency_cm-1": 47, "speed_km_per_s": 2.9, "lifetime_ps": 100, "percent_of_heat": 1.6}], "heat_capacity_weighted_anharmonic_linewidth_percent_of_frequency": 0.47, "cubic_forces_at_classical_thermal_displacements_percent_of_harmonic": 12, "four_phonon_percent_of_heat_carrying_phonons_scattering": 3, "tunnelling_percent_of_conductivity": 0}, "structure": {"cell": {"a": 5.699}, "sites": [["Ta", "4a", 0, 0, 0], ["Ni", "4c", 0.25, 0.25, 0.25], ["Ga", "4b", 0.5, 0.5, 0.5]], "relaxed_in": "r²SCAN", "starting_structure": "a calculated one from the Alexandria database"}, "ground_state": {"method": "r²SCAN", "program": "dft", "energy_above_hull_meV_per_atom": 0, "magnetic_order": "none"}, "notes_on_the_results": {"notes": ["The conductivity would be 4% higher without four-phonon scattering, and 2% lower in the relaxation-time approximation.", "Our own correction for the longest sound waves, which phono3py's mesh samples poorly, gives 13% of the conductivity.", "By the fitted force constants, the lowest optical mode at Γ is 202 cm⁻¹, with 64% of its kinetic energy on Ga and 34% on Ta; and the lowest mode of the waves that double the cell, at L, is 112 cm⁻¹, moving the atoms mostly across the wavevector, with 76% of its kinetic energy on Ta and 17% on Ni. A mode can be low because its atoms are heavy, so these shares needn't show which atom is held most loosely.", "A separate calculation of its harmonic spectrum, by frozen waves, found no imaginary mode at its own wavevectors."]}, "run_times": {"this_property": ["Drawing of randomly displaced supercells: 1 s on 4 vCPUs (Intel Xeon).", "r²SCAN single point, 78 runs: from 11 s (18 atoms, 18 k-points) to 33 s (30 atoms, 18 k-points) on 4 vCPUs (AMD EPYC), summing to 29 min.", "r²SCAN single point, 4 runs (30 atoms): from 16 s (36 k-points) to 23 s (48 k-points) on 16 vCPUs (AMD EPYC), summing to 78 s.", "r²SCAN DFPT permittivity and Born charges with their ground state (3 atoms, 9×9×9 k-mesh, 13×13×13 k-mesh for the density and further k-points of its own for the field's response): 40 s on 4 vCPUs (AMD EPYC).", "phono3py and FourPhonon, phonon Boltzmann transport with three-phonon scattering and randomly sampled four-phonon processes, after a fit of force constants to given forces (3 atoms, 4,913 three-phonon q-points): 86 s on 16 vCPUs (AMD EPYC).", "Together these used 2.7 vCPU-hours."]}}